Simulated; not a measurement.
{"formula": "Ba2IrGe", "space_group": "R3m", "property": "Mössbauer parameters", "of": {"nucleus": "193Ir"}, "method": {"name": "r²SCAN+rVV10", "program": "our DFT code", "known_error": "In our tests its isomer shifts missed 7 measured ones by 0.12 mm/s on average, of a range of 2.5, but none was in an alloy."}, "notes": ["The parameters are for atoms at rest. They are calculated with harder PAW data than usual. Velocities are for the γ ray of 73 keV. The splitting has the sign of eQVzz, for the ground level's tabulated quadrupole moment Q of +751 mb (Stone, IAEA, INDC(NDS)-0833, 2021).", "The isomer shift is against Ir metal, from the density at the nucleus by a straight line that is fitted to the measured shifts of 7 sites. So few sites make the known error itself unsure, and five of them are complex ions, which we calculated in salts of our own choice. We have compared this nucleus's splitting with measurement in only one oxide, where they agreed.", "Spin–orbit coupling is left out, which can move the gradients at and beside Ir. In our tests it moved some heavy elements' by next to nothing, and Bi's in Bi₂Se₃ by over half.", "In our repeats, our DFT code's and VASP's largest splittings of this nucleus differed by over a quarter in 8 of 34 crystals."], "values": {"sites": {"Ir": {"isomer_shift_mm_per_s": 0.8}}}, "structure": {"cell": {"a": 4.348, "c": 26.735}, "sites": [["Ba", "3a", 0, 0, 0], ["Ba", "3a", 0, 0, 0.1625], ["Ir", "3a", 0, 0, 0.4145], ["Ge", "3a", 0, 0, 0.7479]], "relaxed_in": "r²SCAN+rVV10", "starting_structure": "a calculated one from the Alexandria database"}, "ground_state": {"method": "r²SCAN+rVV10", "program": "our DFT code", "energy_above_hull_meV_per_atom": 76, "magnetic_order": "none"}, "notes_on_the_results": {"notes": ["By Löwdin's projections, Ir's d orbitals hold 8.14 electrons, and dxy + dx²−y² − (dxz + dyz)/2 − dz² is −0.08, with z along the axis of Vzz. These counts move charge from anions to cations, so they compare only between sites with like neighbours, and to about 0.03 electron. A positive imbalance makes Vzz more positive, but uneven p orbitals, which aren't counted, often outweigh it."]}, "run_times": {"this_property": ["Our DFT code, r²SCAN+rVV10 single point with electric field gradients, 2 runs (4 atoms, 800 eV cutoff): 52 s (3,200 k-points) and 99 s (8,788 k-points) on 16 vCPUs (AMD EPYC).", "Our DFT code, r²SCAN+rVV10 single point (4 atoms, 1,350 k-points): 38 s on 4 vCPUs (AMD EPYC).", "Together these used 43 vCPU-minutes."]}}